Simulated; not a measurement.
{"formula": "Ti8Si2Sb", "space_group": "C2/m", "property": "relaxed structure and formation energy", "method": {"name": "r²SCAN", "program": "dft", "known_error": "On alloys and other crystals with few anions or none in our tests, it missed measured formation enthalpies by 0.05 eV per atom and volumes by 1.5% on average. Its competing phases and elements may have used any of our builds. Put on one zero, their energies agreed within 0.13 meV per atom in nine of ten, but about one magnetic run in fifty ended in another state."}, "notes": ["A learned potential took the relaxation's first steps, and DFT finished it. No distortion of lower symmetry was looked for, except any that an order of spins or orbitals brings, so the crystal may be unstable against one.", "The values with spin–orbit coupling rest on a further run, with no atom moved and the spins started along c. All the others leave it out.", "The hull is built from a list of measured and predicted phases of these elements, in the same method. Most of those were relaxed by a learned potential and then loosely by DFT, which in a few left the potential's cell as it was.", "In our tests the cohesive energies of 22 transition metals missed by 0.4 eV per atom on average, and a compound carries its elements' errors in proportion.", "The states at the Fermi level are averaged over about 0.1 eV.", "A label such as Ti1 counts that element's sites, in the structure's order.", "The formation energy is relative to ω-Ti (lower in r²SCAN than its usual form), diamond Si and rhombohedral Sb.", "Our list of phases has no other structure of this formula, so none was compared.", "r²SCAN can give a metal moments that are too large, or that the real one lacks, and can choose the wrong order."], "caution": "Some of these results are doubtful; see the notes after them.", "structure": {"cell": {"a": 14.717, "b": 4.039, "c": 6.981, "beta": 117.69}, "sites": [["Ti", "4i", 0.0895, 0, 0.4611], ["Ti", "4i", 0.1779, 0, 0.9097], ["Ti", "4i", 0.321, 0, 0.722], ["Ti", "4i", 0.4604, 0, 0.2487], ["Si", "4i", 0.3019, 0, 0.3286], ["Sb", "2a", 0, 0, 0]], "relaxed_in": "r²SCAN", "before_relaxation": {"source": "a calculated one from the Alexandria database", "space_group": "C2/m", "cell": {"a": 14.15, "b": 4.167, "c": 6.887, "beta": 116.27}, "sites": [["Ti", "4i", 0.0953, 0, 0.4584], ["Ti", "4i", 0.1802, 0, 0.9076], ["Ti", "4i", 0.3306, 0, 0.7458], ["Ti", "4i", 0.4641, 0, 0.2512], ["Si", "4i", 0.2981, 0, 0.3315], ["Sb", "2a", 0, 0, 0]]}}, "values": {"formation_energy_eV_per_atom": -0.474, "energy_above_hull_meV_per_atom": 81, "cohesive_energy_eV_per_atom": 4.96, "band_gap_eV": 0.0, "states_at_fermi_level_per_eV_per_atom": 0.62, "unenhanced_sommerfeld_coefficient_mJ_per_K2_per_mol_of_atoms": 1.46, "density_g_per_cm3": 5.07, "volume_Å3_per_atom": 16.7, "magnetic_order": "antiferromagnetic", "kind_of_order_is_decided_in_this_method": false, "net_moment_μB_per_formula_unit": 0.0, "formation_energy_with_spin_orbit_eV_per_atom": -0.474, "band_gap_with_spin_orbit_eV": 0.0, "states_at_fermi_level_with_spin_orbit_per_eV_per_atom": 0.62, "dimensions_of_bonding": 3, "is_polar": false, "nearest_neighbours_Å": {"Ti–Si": 2.57, "Ti–Sb": 2.86}, "neighbours": {"Ti1": "2 Si at 2.57 Å, 9 Ti at 2.70 to 3.18 Å and 1 Sb at 2.86 Å", "Ti2": "3 Si (1 at 2.63 and 2 at 2.72 Å), 8 Ti at 2.71 to 3.26 Å and 1 Sb at 2.96 Å", "Ti3": "3 Si (2 at 2.62 and 1 at 2.63 Å), 10 Ti at 2.95 to 3.47 Å and 2 Sb at 3.17 Å", "Ti4": "1 Si at 2.64 Å, 9 Ti (4 at 2.70 to 2.71 and 5 at 3.13 to 3.27 Å) and 2 Sb at 2.89 Å", "Si": "9 Ti at 2.57 to 2.72 Å", "Sb": "12 Ti at 2.86 to 3.17 Å [distorted cuboctahedron]"}, "shortest_distances_of_other_pairs_Å": {"Si–Sb": 3.94, "Si–Si": 3.94}, "lowest_mixture_of_other_formulas": [{"formula": "Ti2Si", "space_group": "I4/mcm", "share_of_atoms": 0.409, "formation_energy_eV_per_atom": -0.714, "structure_is_by_analogy": true}, {"formula": "Ti6SiSb2", "space_group": "P-62m", "share_of_atoms": 0.409, "formation_energy_eV_per_atom": -0.644, "structure_is_from": "OQMD"}, {"formula": "Ti", "share_of_atoms": 0.182}], "energy_above_that_mixture_meV_per_atom": 81}, "notes_on_the_results": {"notes": ["The magnetic order is undecided, since the lowest states are too close to rank with confidence."]}, "run_times": {"relaxation_and_ground_state": ["The learned potential PET-MAD, first guess at the structure, which DFT may not use (11 atoms): 18 s on 4 vCPUs (AMD EPYC).", "r²SCAN single point, 2 runs (11 atoms): 12 s (240 k-points, light settings) and 14 s (48 k-points, spin-polarised) on 4 vCPUs (AMD EPYC).", "r²SCAN single point, 50 runs (spin-polarised): from 10 s (11 atoms, 240 k-points, light settings) to 5.5 min (44 atoms, 90 k-points, light settings) on 16 vCPUs, summing to 30 min.", "r²SCAN relaxation, 5 runs (spin-polarised): from 25 s (11 atoms, 243 k-points, 7 steps) to 73 s (22 atoms, 135 k-points, 8 steps) on 16 vCPUs, summing to 4.0 min.", "r²SCAN single point (11 atoms, 240 k-points, spin-polarised, light settings): 2.4 min on 16 vCPUs (AMD EPYC).", "r²SCAN single point with band energies (22 atoms, 240 k-points, bands at 177 k-points, spin-polarised): 1.7 min on 16 vCPUs (AMD EPYC).", "r²SCAN single point with density of states (22 atoms, 54 k-points, 432-point k-mesh for the density of states, spin-polarised): 33 s on 16 vCPUs (AMD EPYC).", "r²SCAN+SOC single point with density of states (22 atoms, 54 k-points, 432-point k-mesh for the density of states): 2.4 min on 16 vCPUs (AMD EPYC).", "Together these used 11 vCPU-hours."]}}